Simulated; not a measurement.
{"formula": "Y2O3", "space_group": "R-3c", "property": "band gap under pressure", "method": {"name": "r²SCAN, from cells of slightly less and more volume with the shape and atoms relaxed, at 0 K", "program": "dft", "known_error": "In our tests of r²SCAN on nine mostly stiff crystals without moments, the gap's dE/d ln V was on average 1.0 eV from the measured one and its dE/dP 7 meV per GPa, though a soft crystal's error per GPa can be many times that."}, "notes": ["The remaining notes are on the crystal's structure and ground state.", "The gap in r²SCAN is typically 20 to 30% too narrow, by our tests."], "caution": "Some of these results are doubtful; see the notes after them.", "structure": {"cell": {"a": 5.784, "c": 15.079}, "sites": [["Y", "12c", 0, 0, 0.1417], ["O", "18e", 0.2926, 0, 0.25]], "relaxed_in": "r²SCAN", "starting_structure": "a calculated one from the Open Quantum Materials Database"}, "values": {"gap_slope_with_pressure_meV_per_GPa": 2.9, "gap_slope_with_log_volume_eV": -0.41, "least_direct_gap_slope_with_log_volume_eV": -1.29, "hydrostatic_bulk_modulus_GPa": 143}, "measured": ["Measured on Y2O3 (Ia-3): bulk modulus 145 GPa."], "ground_state": {"method": "r²SCAN", "program": "dft", "energy_above_hull_meV_per_atom": 50, "band_gap_eV": 5.06, "magnetic_order": "none"}, "notes_on_the_results": {"notes": ["With 2% less and more volume (steps of 0.02 in ln V), and the shape and atoms relaxed, the pressure changes by +2.96 and −2.77 GPa, which is a bulk modulus of 143 GPa. Each 1% of volume changes a by 0.23% and c by 0.54%.", "The r²SCAN gap changes by +6 meV when squeezed and by −11 meV when stretched, so dE/d ln V is −0.41 eV and dE/dP is 2.9 meV per GPa. The two sides differ, so that slope is rough.", "The least direct gap changes by +24 meV when squeezed and by −27 meV when stretched, so its dE/d ln V is −1.29 eV and its dE/dP is 9.0 meV per GPa.", "A slope of under 1 eV in the volume is within the method's error, so even its sign is unsure.", "The remaining notes are on the crystal's structure and ground state.", "The crystal lies 50 meV per atom above another structure of this formula, a measured one (COD 1513300) in space group Ia-3."]}, "run_times": {"this_property": ["r²SCAN relaxation in a fixed cell, 5 runs (10 atoms, 320 k-points): from 6 s (2 steps) to 7 s (4 steps) on 16 vCPUs (AMD EPYC), summing to 33 s.", "r²SCAN single point with band energies, 3 runs (10 atoms, 4×4×4 k-mesh, bands at 36 k-points): 5 to 6 s each on 4 vCPUs (AMD EPYC), summing to 17 s.", "Together these used 9.9 vCPU-minutes."]}}